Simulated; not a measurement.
{"formula": "LaRhS3", "space_group": "Pnma", "property": "large polarons", "method": {"name": "r²SCAN, by Fröhlich's model and Feynman's solution of it, from the band masses, the Born charges and the vibrations at Γ", "program": "dft", "known_error": "In our tests on six simple semiconductors and halides, the electrons' coupling lay within 20% of the value that follows from measurements in five (listed by Devreese, arXiv:cond-mat/0004497) and was half of it in CuCl (whose measured phonon we took from memory), and holes, edges of d or f bands and compounds of Pb, Bi or Po weren't tested."}, "notes": ["Masses are in electron masses, at the polar phonons' energy from each band edge, and α is the Fröhlich coupling. The model leaves out short-range forces, which can trap a carrier whatever its α.", "Here k is in the reciprocal vectors of the cell that is given."], "caution": "Some of these results are doubtful; see the notes after them.", "structure": {"cell": {"a": 7.827, "b": 3.829, "c": 13.073}, "sites": [["La", "4c", 0.0987, 0.25, 0.1708], ["Rh", "4c", 0.3307, 0.25, 0.9498], ["S", "4c", -0.002, 0.25, 0.4006], ["S", "4c", 0.1849, 0.25, 0.7879], ["S", "4c", 0.3395, 0.25, 0.5013]], "relaxed_in": "r²SCAN", "starting_structure": "a calculated one from the Alexandria database"}, "values": {"electron_frohlich_coupling": 0.921, "electron_polaron_binding_meV": 21, "electron_polaron_mass_m_e": 0.96, "hole_frohlich_coupling": 0.953, "hole_polaron_binding_meV": 22, "hole_polaron_mass_m_e": 1.4, "mean_longitudinal_polar_phonon_meV": 23}, "ground_state": {"method": "r²SCAN", "program": "dft", "energy_above_hull_meV_per_atom": 8, "magnetic_order": "none"}, "notes_on_the_results": {"notes": ["ε∞ is 12.60 and ε₀ is 22.9, and 1/ε∞ − 1/ε₀, as a mean over directions, is 0.0365. The longitudinal polar modes that screen most lie between 13 and 38 meV.", "Electrons, at a point near k = (0, 0.31, 0.43): the conductivity mass is 0.80, and α uses ⟨√m⟩² = 0.94, over 2 bands. Summed over the polar modes, α is 0.92, and with a mean phonon of 23 meV the length √(ħ/2mω) is 13.3 Å. The polaron is bound by 21.2 meV, and its mass is 0.96. By direction and band, the masses run from about 0.48 to 2.1 or more, so one mass stands for them only roughly. Another valley at Γ, 0.06 eV further from the gap, is left out.", "Holes, at a point near k = (0.2, 0, 0.22): the conductivity mass is 1.2, and α uses ⟨√m⟩² = 1.0. Summed over the polar modes, α is 0.95, and with a mean phonon of 23 meV the length √(ħ/2mω) is 12.7 Å. The polaron is bound by 22.0 meV, and its mass is 1.4. At 0.19 Å⁻¹ from this edge the band is still within 0.02 eV of it, where even the heaviest fitted mass would put it 0.09 eV away. So the band is flatter along that way than the model takes it to be, or has another valley there, and these carriers' values are rough.", "Each band within 0.12 eV of an edge is calculated out to 0.4 Å⁻¹ from it, and interpolated smoothly between the calculated directions. The conductivity mass is from the carriers' mean squared speed in those bands, by Boltzmann's weights. Their kT is set to two fifths of the phonons' energy, so that a parabolic band's current would be carried at that energy.", "For the coupling and the range of masses, a band is taken as a parabola in each direction, which understates α and the polaron's mass where it flattens further out. Where it doesn't reach the phonons' energy, the parabola is fitted where it comes nearest to that, and is rough. In the coupling, a split-off band counts by its Boltzmann factor at 300 K, or is left out if it's over 0.04 eV away and flat in some direction. A polaron's mass is the conductivity mass times the factor that Feynman's whole solution gives for the ellipsoid that best fits its band.", "With so narrow a calculated gap, ε∞ and a light band's mass can be far off, and the polarons' values with them.", "The remaining notes are on the crystal's structure and ground state.", "At its size, the gap in r²SCAN is typically 20 to 40% too narrow, by our tests, and can be under half the real one."]}, "run_times": {"this_property": ["r²SCAN DFPT Γ-point phonons, permittivity and Born charges with their ground state (20 atoms, 60 k-points, further k-points of its own for the field's response): 3.4 min on 16 vCPUs (Intel Xeon).", "r²SCAN single point with band energies, 2 runs (20 atoms, 60 k-points): 24 s (bands at 204 k-points) and 47 s (bands at 197 k-points) on 16 vCPUs.", "r²SCAN single point with band energies, 4 runs (20 atoms, 60 k-points): from 20 s (bands at 1 k-point) to 25 s (bands at 4 k-points) on 4 vCPUs (Intel Xeon), summing to 90 s.", "Together these used 80 vCPU-minutes."]}}